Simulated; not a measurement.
{"formula": "LaIr2As2", "space_group": "P4/nmm", "property": "plasma frequency and Fermi velocity", "method": {"name": "r²SCAN", "program": "The DFT code and BoltzTraP2 26.3.1", "known_error": "In our tests on 28 metals, its plasma frequencies missed the measured ones by 13% in the median and were mostly too high, most of all in the magnets Fe and FeSn, at 1.7 and 2.6 times the measured."}, "notes": ["BoltzTraP2 interpolated the bands from 1771 irreducible k-points. The sums over the Fermi surface are at 300 K, without spin–orbit coupling. The plasma frequency is Drude's, unscreened. All electrons are taken to have one mean free path λ, which isn't calculated. Correlations that make electrons heavier are left out."], "structure": {"origin_choice": 2, "cell": {"a": 4.318, "c": 10.019}, "sites": [["La", "2c", 0.25, 0.25, 0.2544], ["Ir", "2a", 0.75, 0.25, 0], ["Ir", "2c", 0.25, 0.25, 0.616], ["As", "2b", 0.75, 0.25, 0.5], ["As", "2c", 0.25, 0.25, 0.8615]], "relaxed_in": "r²SCAN", "starting_structure": "a calculated one from the Materials Project"}, "values": {"plasma_frequency_eV": 3.35, "rms_fermi_velocity_1e5_m_per_s": 4.37, "resistivity_times_mean_free_path_1e-16_ohm_m2": 20.6, "lowest_plasma_frequency_eV": 2.94, "highest_plasma_frequency_eV": 3.54, "resistivity_times_mean_free_path_along_best_axis_1e-16_ohm_m2": 17.7, "resistivity_times_mean_free_path_along_worst_axis_1e-16_ohm_m2": 30.5}, "ground_state": {"method": "r²SCAN", "program": "dft", "energy_above_hull_meV_per_atom": 9, "magnetic_order": "none"}, "notes_on_the_results": {"notes": ["The plasma frequency is 3.54 eV in the ab plane and 2.94 along c, with a root mean square of 3.35.", "The resistivity times λ is 17.7 × 10⁻¹⁶ Ω m² in the ab plane and 30.5 along c, with a harmonic mean of 20.6."]}, "run_times": {"this_property": ["r²SCAN single point with band energies (10 atoms, 256 k-points, bands at 50 k-points): 29 s on 4 vCPUs (Intel Xeon).", "r²SCAN single point with band energies, 9 runs (10 atoms, 256 k-points): from 9 s (bands at 126 k-points) to 42 s (bands at 885 k-points) on 16 vCPUs, summing to 3.3 min.", "BoltzTraP2, band interpolation and Boltzmann transport, 5 runs (10 atoms, 6 bands): from 2 s (50 irreducible k-points) to 15 s (1,771 irreducible k-points) on 4 vCPUs (AMD EPYC), summing to 26 s.", "Together these used 57 vCPU-minutes."]}}